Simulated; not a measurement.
{"series": "Guests put into the same voids of amorphous Ta₃₉Al₁₄N₄₇, in which only the guest changes", "guest": "Cu", "host": "amorphous Ta₃₉Al₁₄N₄₇", "what": "One extra Cu atom, put in turn into each cell's roomiest void and the roomiest that lies 4.5 Å or more from that, and the lowest way that was found out of the place in which it comes to rest. That can be the site of a host atom, which it has pushed away. These are single hops, often uphill or with neighbours moving too, and not a path across the film.", "method": "Plane-wave PAW DFT in our DFT code, in neutral cells at the host's own lattice, with a Gaussian smearing of 0.1 eV and no vibrational terms. r²SCAN relaxed the atoms to about 0.025 eV/Å, and ran climbing-image elastic bands to 0.06, at the one k-point (¼, ¼, ¼) and without the program's default test that a top has only one unstable direction. Its energies are single points with a search for lower electronic states, on a shifted 2×2×2 mesh, with a smooth cutoff centred on 510 eV, and are extrapolated to no smearing. PBEsol and RPBE have the same structures, scaled to the host's volume in that functional, with no relaxation or search of their own, so a very low barrier can come out negative. They start from r²SCAN's state, or for a foreign guest from V to Ni afresh, with a moment on it.", "search": "The learned potential PET-MAD-S 1.6 let the guest fall, up to six times, to any lower state that it found within 2 Å or behind a barrier under 0.3 eV. It then pulled it in up to 16 directions until it rested in a well 2 Å or more away, and relaxed up to six of those paths. r²SCAN ran up to four of the lowest. From r²SCAN's start, the learned potential PET-MAD then made bands to up to 32 points around the guest, and r²SCAN ran up to three of the lowest. Where r²SCAN met a lower start, both searches proposed again from there, for up to six rounds in all. r²SCAN's lowest band from the last start that moves the guest 1.8 Å or more is given, with any that ends in a well preferred.", "definitions": "The solution energy is the cell's with the guest, less the host's and that of an atom of the guest's element. Where the host relaxed to a lower state once the guest was taken out, that state is the reference (host_settled_by_eV). The barrier is the path's top over its start, and the top over the element is the sum of those two. Any settling of the glass along the path counts in its top and end. An element's reference is its crystal, relaxed in each functional: face-centred cubic Cu. A rate is (kT/h) exp(−barrier/kT), with that prefactor assumed, for a guest that is already at the start. It ignores the hop back, and so is no rate of diffusion. Neighbours lie within 0.45 Å of the sum of the two covalent radii. Charges and volumes are Bader's, and are null where the program warned of unstable basins at or beside the guest, and for Be, whose charges proved erratic. Moments are Hirshfeld's, and in a host that is otherwise no magnet a small one on the cell alone may be an artefact. atoms_near lists those within 3.6 Å of the guest, by their x, y and z from it in Å. band is at the one k-point, and gives each image's distance of the guest from its start in Å, and its energy in eV. Of the other bands, an unfinished one was usually stopped as too high, so its top is no saddle, and one to no well ends under 0.05 eV below its top. band's_warnings are the program's own codes. estimated_change_at_a_relaxed_volume_eV comes from the pressures and the bulk modulus, and isn't included in any value.", "lab_check": "This missed its check. It rests on three loose measurements of Cu's activation energy, with a mark of 25% on average. The last probably includes the energy of solution, and our mean top over the element is 58% under it. We found no value that we could use for amorphous Ta–N, Ta–Si–N, Ti–Si–N, W–N or a carbide. In 32 scored cases in metallic glasses the same barrier was on average 53% off, and too low in all. So these single hops' barriers and rates shouldn't be taken for those of long-range diffusion. No solution energy was checked.", "known_errors": "Sites differ, so in nitrides and carbides a case's mean solution energy has a standard error of about 0.24 eV (34% of its typical size), and its mean barrier one of 0.23 eV (18%). In other hosts those are 0.16 eV (26%) and 0.18 eV (16%). A missed path leaves a barrier too high, and a missed site leaves a solution energy too high and usually its barrier too low. A settling of the glass that no run exposed counts as binding, and leaves a solution energy too low. The later rounds of the search lowered the first round's top by over 0.1 eV in 161 of 791 voids. In 5% of hops the motion across the top is chiefly the host's, so the barrier of the guest's own step may differ. In 15 cases, a search twice as hard from another seed moved 90 solution energies by a mean of 0.24 eV (31% of their mean size): 22 down and 14 up by over 0.1 eV, and at worst by 2.0. It moved 88 barriers by a mean of 0.29 eV (22% of their mean size): 22 down and 24 up by over 0.1 eV, and at worst by 2.5. It moved those 15 cases' mean barriers by a mean of 0.16 eV (12% of their mean size). Going from the one k-point to the mesh moved 1309 barriers of voids and vacancies by a mean of 0.05 eV (5% of their mean size), and a 3×3×3 mesh then moved 16 voids' barriers by a mean of 0.02 eV (1% of their mean size). VASP's r²SCAN, on the same structures, differed from 23 barriers by a mean of 0.005 eV (0.5% of their mean size). The test of a top's order left 13 voids' barriers unchanged, 12 of them in metallic glasses. Three more, in trial cells of nitrides, gave no comparison, as the repeat found a lower start. No larger cell was tried.", "the_host": {"cells": "3 periodic cells with no surface, chosen from four or five for a low energy and no strong Bragg peak, though so small a cell can be partly ordered or demixed. Learned potentials quenched them from the melt (NEP89, under 1 GPa, at about 500 and 600 K/ps; PET-MAD-S 1.6 at about 200 K/ps), with springs to keep hot anions from pairing. The learned PET-MAD-S 1.6 annealed each briefly and kept whichever of 430 or more local disturbances, swaps of unlike atoms among them, lowered it, and r²SCAN relaxed it to about zero stress. Such a glass can still settle further, and a deposited film can be more porous, less pure or crystalline.", "atoms_in_a_cell": {"Al": 16, "N": 52, "Ta": 44}, "in_r²SCAN_without_spin": {"density_g_cm3": 11.05, "one_cell's_rough_bulk_modulus_GPa": 220, "states_at_the_Fermi_level_per_eV_and_atom": 0.23}}, "over_the_voids": {"solution_energy_eV": {"count": 6, "mean": {"PBEsol": 1.24}, "r²SCAN's_range": [2.02], "r²SCAN's_standard_error": 0.25, "methods'_agreement_beyond_0.05_eV": {"on_each_member's_sign": {"agree": 6, "disagree": 0}, "on_each_pair's_order": {"agree": 14, "disagree": 0, "too_close_to_tell": 1}}}, "barrier_eV": {"count": 6, "mean": {"r²SCAN": 1.15, "PBEsol": 1.15, "RPBE": 1.1}, "r²SCAN's_standard_error": 0.22, "methods'_agreement_beyond_0.05_eV": {"on_each_member's_sign": {"agree": 6, "disagree": 0}, "on_each_pair's_order": {"agree": 12, "disagree": 0, "too_close_to_tell": 3}}}, "top_over_the_element_eV": {"count": 6, "mean": {"r²SCAN": 2.61, "PBEsol": 2.39, "RPBE": 2.56}, "r²SCAN's_range": [3.08], "r²SCAN's_standard_error": 0.1, "methods'_agreement_beyond_0.05_eV": {"on_each_member's_sign": {"agree": 6, "disagree": 0}, "on_each_pair's_order": {"agree": 9, "disagree": 3, "too_close_to_tell": 3}}}}, "voids": [{"cell": 1, "solution_energy_eV": {"PBEsol": 1.62, "RPBE": 1.99}, "barrier_eV": {"PBEsol": 0.69, "RPBE": 0.65}, "top_over_the_element_eV": {"RPBE": 2.65}, "end_over_start_eV": {"PBEsol": 0.46, "RPBE": 0.42}, "log10_of_the_hop's_rate_per_s": {"100 °C": {"r²SCAN": 3.7, "PBEsol": 3.5, "RPBE": 4.0, "spread": 0.5}, "400 °C": {"r²SCAN": 8.1, "PBEsol": 7.9, "RPBE": 8.2, "spread": 0.3}}, "in_r²SCAN": {"start's_distance_from_the_void_Å": 0.7, "at_the_start": {"neighbours": {"Al": {"count": 2, "shortest_Å": 2.6, "mean_Å": 2.76}, "N": {"count": 3, "shortest_Å": 1.89, "mean_Å": 1.96}, "Ta": {"count": 7, "shortest_Å": 2.7, "mean_Å": 3.0}}, "charge_e": 0.47, "volume_Å³": 11.1, "moment_μB": 0.0}, "host_atoms_displaced_over_1_Å_at_the_start": {}, "rise_in_the_cell's_pressure_on_insertion_GPa": 0.78, "estimated_change_at_a_relaxed_volume_eV": {"solution_energy": -0.01, "barrier": 0.0}, "at_the_top": {"neighbours": {"Al": {"count": 1, "shortest_Å": 2.32, "mean_Å": 2.32}, "N": {"count": 3, "shortest_Å": 2.07, "mean_Å": 2.09}, "Ta": {"count": 6, "shortest_Å": 2.52, "mean_Å": 2.85}}, "charge_e": 0.15, "volume_Å³": 11.4, "moment_μB": 0.0, "atoms_near": "N 0.59 0.86 -1.80; N 0.20 1.68 1.20; N -0.37 -1.97 -0.67; Al -0.64 2.05 -0.89; Ta -1.60 0.93 1.70; N 2.34 -1.05 -0.09; Ta 0.97 -2.24 0.91; Ta 1.37 -1.18 -1.96; Ta -1.90 -1.76 0.90; Ta -1.92 -1.53 -2.09; Ta 1.48 0.78 2.86; N 1.64 -1.23 2.66; N -3.24 -0.91 -0.57; Ta -3.07 1.07 -1.25; Ta -1.01 0.62 -3.39"}, "moving_most_across_the_top": "the guest", "at_the_end": {"neighbours": {"Al": {"count": 1, "shortest_Å": 2.23, "mean_Å": 2.23}, "N": {"count": 2, "shortest_Å": 1.96, "mean_Å": 1.99}, "Ta": {"count": 7, "shortest_Å": 2.6, "mean_Å": 2.74}}, "charge_e": -0.44, "volume_Å³": 12.8, "moment_μB": 0.0}, "jump_Å": 2.15, "neighbours_left_behind": 7, "other_atoms_that_moved_over_1_Å": [], "band": [[0.0, 0.0], [0.2, 0.1], [0.6, 0.38], [1.0, 0.59], [1.4, 0.74], [1.8, 0.6], [2.1, 0.45]], "other_bands'_tops_eV": ["0.74", "0.99", "0.99 (unfinished)", "1.03 (unfinished)", "1.05 (unfinished)"], "moved_with_spin": false, "rise_in_the_cell's_pressure_from_start_to_top_GPa": -0.14}}, {"cell": 1, "solution_energy_eV": {"r²SCAN": 2.02, "PBEsol": 1.74, "RPBE": 2.06}, "barrier_eV": {"r²SCAN": 1.06, "PBEsol": 0.93, "RPBE": 0.86}, "top_over_the_element_eV": {"r²SCAN": 3.08, "PBEsol": 2.67, "RPBE": 2.92}, "end_over_start_eV": {"r²SCAN": 0.48, "PBEsol": 0.56, "RPBE": 0.24}, "log10_of_the_hop's_rate_per_s": {"100 °C": {"r²SCAN": -1.4, "PBEsol": 0.4, "RPBE": 1.3, "spread": 2.7}, "400 °C": {"r²SCAN": 5.2, "PBEsol": 6.2, "RPBE": 6.7, "spread": 1.5}}, "in_r²SCAN": {"start's_distance_from_the_void_Å": 0.3, "at_the_start": {"neighbours": {"Al": {"count": 3, "shortest_Å": 2.52, "mean_Å": 2.61}, "N": {"count": 4, "shortest_Å": 1.97, "mean_Å": 2.12}, "Ta": {"count": 4, "shortest_Å": 2.53, "mean_Å": 2.87}}, "charge_e": 0.45, "volume_Å³": 10.8, "moment_μB": 0.0}, "host_atoms_displaced_over_1_Å_at_the_start": {}, "rise_in_the_cell's_pressure_on_insertion_GPa": 1.04, "estimated_change_at_a_relaxed_volume_eV": {"solution_energy": -0.02, "barrier": -0.03}, "at_the_top": {"neighbours": {"Al": {"count": 4, "shortest_Å": 2.45, "mean_Å": 2.58}, "N": {"count": 3, "shortest_Å": 2.01, "mean_Å": 2.04}, "Ta": {"count": 3, "shortest_Å": 2.38, "mean_Å": 2.68}}, "charge_e": 0.01, "volume_Å³": 11.8, "moment_μB": 0.0}, "moving_most_across_the_top": "Al, 2.4 Å from the guest", "at_the_end": {"neighbours": {"Al": {"count": 3, "shortest_Å": 2.36, "mean_Å": 2.57}, "N": {"count": 2, "shortest_Å": 1.98, "mean_Å": 2.0}, "Ta": {"count": 3, "shortest_Å": 2.43, "mean_Å": 2.52}}, "charge_e": null, "moment_μB": 0.0}, "jump_Å": 2.94, "neighbours_left_behind": 9, "other_atoms_that_moved_over_1_Å": ["Al 1.2"], "band": [[0.0, 0.0], [0.6, 0.17], [1.2, 0.5], [1.7, 0.83], [2.2, 0.9], [2.5, 1.08], [2.8, 0.69], [3.0, 0.58], [2.9, 0.47]], "other_bands'_tops_eV": ["1.08", "1.27", "2.08 (unfinished)", "2.60 (unfinished)"], "moved_with_spin": false, "rise_in_the_cell's_pressure_from_start_to_top_GPa": 0.62}}, {"cell": 2, "solution_energy_eV": {"PBEsol": 0.22, "RPBE": 0.24}, "barrier_eV": {"PBEsol": 2.44, "RPBE": 2.09}, "top_over_the_element_eV": {"PBEsol": 2.66, "RPBE": 2.34}, "end_over_start_eV": {"PBEsol": 1.38}, "log10_of_the_hop's_rate_per_s": {"100 °C": {"r²SCAN": -16.5, "PBEsol": -20.1, "RPBE": -15.4, "spread": 4.7}, "400 °C": {"r²SCAN": -3.2, "PBEsol": -5.1, "RPBE": -2.5, "spread": 2.6}}, "in_r²SCAN": {"start's_distance_from_the_void_Å": 2.0, "at_the_start": {"neighbours": {"Al": {"count": 1, "shortest_Å": 2.38, "mean_Å": 2.38}, "N": {"count": 1, "shortest_Å": 2.06, "mean_Å": 2.06}, "Ta": {"count": 6, "shortest_Å": 2.57, "mean_Å": 2.76}}, "charge_e": -0.56, "volume_Å³": 16.2, "moment_μB": 0.0, "atoms_near": "N -0.32 -1.87 0.81; Al 0.29 -0.64 -2.28; Ta 1.38 -1.07 1.89; Ta 0.49 2.16 -1.43; Ta -2.39 0.03 -1.36; Ta 2.65 -0.17 -1.00; Ta 2.03 1.74 1.00; Ta -0.98 -2.63 -0.89; N -2.90 0.37 0.63; N 2.37 -1.97 0.29; N -1.64 2.01 -1.87; N 1.35 0.81 2.81; N -0.33 3.39 0.36; Al -2.10 2.89 -0.28"}, "host_atoms_displaced_over_1_Å_at_the_start": {"N": 5, "Ta": 1}, "rise_in_the_cell's_pressure_on_insertion_GPa": 1.34, "estimated_change_at_a_relaxed_volume_eV": {"solution_energy": -0.01, "barrier": -0.08}, "at_the_top": {"neighbours": {"Al": {"count": 1, "shortest_Å": 2.16, "mean_Å": 2.16}, "Ta": {"count": 7, "shortest_Å": 2.42, "mean_Å": 2.85}}, "charge_e": -1.07, "volume_Å³": 17.4, "moment_μB": 0.0}, "moving_most_across_the_top": "the guest", "at_the_end": {"neighbours": {"Al": {"count": 1, "shortest_Å": 2.21, "mean_Å": 2.21}, "Ta": {"count": 7, "shortest_Å": 2.47, "mean_Å": 2.69}}, "charge_e": null, "moment_μB": 0.0}, "jump_Å": 2.84, "neighbours_left_behind": 5, "other_atoms_that_moved_over_1_Å": ["Al 1.6"], "band": [[0.0, 0.0], [0.4, 0.58], [1.0, 0.7], [0.7, 1.56], [1.5, 2.23], [2.5, 1.64], [2.8, 1.12]], "other_bands'_tops_eV": ["2.23", "2.23", "2.56 (unfinished)", "3.87 (unfinished)", "4.46 (unfinished)"], "proposed_paths_that_gave_no_band": 1, "moved_with_spin": false, "rise_in_the_cell's_pressure_from_start_to_top_GPa": 1.29}}, {"cell": 2, "solution_energy_eV": {"PBEsol": 1.27, "RPBE": 1.54}, "barrier_eV": {"PBEsol": 0.67, "RPBE": 0.79}, "top_over_the_element_eV": {"PBEsol": 1.94, "RPBE": 2.33}, "end_over_start_eV": {"RPBE": 0.02}, "log10_of_the_hop's_rate_per_s": {"100 °C": {"r²SCAN": 2.1, "PBEsol": 3.8, "RPBE": 2.2, "spread": 1.7}, "400 °C": {"r²SCAN": 7.1, "PBEsol": 8.1, "RPBE": 7.2, "spread": 1.0}}, "host_settled_by_eV": {"r²SCAN": 0.26}, "in_r²SCAN": {"start's_distance_from_the_void_Å": 2.7, "at_the_start": {"neighbours": {"Al": {"count": 2, "shortest_Å": 2.64, "mean_Å": 2.81}, "N": {"count": 3, "shortest_Å": 2.08, "mean_Å": 2.24}, "Ta": {"count": 6, "shortest_Å": 2.62, "mean_Å": 2.81}}, "charge_e": 0.21, "volume_Å³": 11.8, "moment_μB": 0.0, "atoms_near": "N -1.83 -0.11 -0.98; N 1.33 -1.28 1.31; N 0.04 1.92 -1.38; N 0.70 1.09 2.25; Ta 1.97 -1.55 -0.76; Al 0.04 -0.66 2.56; Ta -0.09 2.52 0.88; N 0.24 -2.26 -1.42; Ta 2.00 1.34 -1.20; Ta -0.35 -0.52 -2.61; Al -2.79 -0.89 0.52; N -1.64 -1.42 2.05; Ta 2.59 0.51 1.40; Ta -2.01 2.00 -1.41; Al -1.51 -2.63 -1.36; N -2.11 2.85 0.41"}, "host_atoms_displaced_over_1_Å_at_the_start": {"Al": 1, "N": 1}, "rise_in_the_cell's_pressure_on_insertion_GPa": 0.76, "estimated_change_at_a_relaxed_volume_eV": {"solution_energy": 0.0, "barrier": 0.0}, "at_the_top": {"neighbours": {"Al": {"count": 3, "shortest_Å": 2.29, "mean_Å": 2.54}, "N": {"count": 3, "shortest_Å": 1.94, "mean_Å": 2.06}, "Ta": {"count": 4, "shortest_Å": 2.69, "mean_Å": 2.92}}, "charge_e": 0.22, "volume_Å³": 12.2, "moment_μB": 0.0}, "moving_most_across_the_top": "the guest", "at_the_end": {"neighbours": {"Al": {"count": 3, "shortest_Å": 2.37, "mean_Å": 2.53}, "N": {"count": 2, "shortest_Å": 2.07, "mean_Å": 2.18}, "Ta": {"count": 5, "shortest_Å": 2.5, "mean_Å": 2.73}}, "charge_e": -0.77, "volume_Å³": 14.6, "moment_μB": 0.0}, "jump_Å": 3.42, "neighbours_left_behind": 8, "other_atoms_that_moved_over_1_Å": ["Al 1.8"], "band": [[0.0, 0.0], [0.0, 0.2], [0.1, 0.41], [0.6, 0.6], [1.3, 0.83], [1.8], [2.2, 0.88], [2.6, 0.62], [3.1, 0.26], [3.4, 0.08]], "other_bands'_tops_eV": ["0.97", "1.22", "1.23", "1.23 (unfinished)", "1.40 (unfinished)", "1.40 (unfinished)"], "moved_with_spin": false, "rise_in_the_cell's_pressure_from_start_to_top_GPa": 0.06}}, {"cell": 3, "solution_energy_eV": {"PBEsol": 1.43, "RPBE": 1.54}, "barrier_eV": {"PBEsol": 1.04, "RPBE": 1.11}, "top_over_the_element_eV": {"PBEsol": 2.48, "RPBE": 2.65}, "end_over_start_eV": {"PBEsol": 0.96}, "log10_of_the_hop's_rate_per_s": {"100 °C": {"r²SCAN": -0.9, "PBEsol": -1.2, "RPBE": -2.1, "spread": 1.2}, "400 °C": {"r²SCAN": 5.5, "PBEsol": 5.3, "RPBE": 4.8, "spread": 0.7}}, "in_r²SCAN": {"start's_distance_from_the_void_Å": 2.3, "at_the_start": {"neighbours": {"Al": {"count": 1, "shortest_Å": 2.39, "mean_Å": 2.39}, "N": {"count": 1, "shortest_Å": 1.94, "mean_Å": 1.94}, "Ta": {"count": 5, "shortest_Å": 2.45, "mean_Å": 2.68}}, "charge_e": -0.32, "volume_Å³": 14.4, "moment_μB": 0.0}, "host_atoms_displaced_over_1_Å_at_the_start": {"Al": 1}, "rise_in_the_cell's_pressure_on_insertion_GPa": 1.13, "estimated_change_at_a_relaxed_volume_eV": {"solution_energy": -0.02, "barrier": 0.01}, "at_the_top": {"neighbours": {"N": {"count": 3, "shortest_Å": 1.98, "mean_Å": 2.07}, "Ta": {"count": 8, "shortest_Å": 2.78, "mean_Å": 3.04}}, "charge_e": 0.5, "volume_Å³": 12.1, "moment_μB": 0.0}, "moving_most_across_the_top": "the guest", "at_the_end": {"neighbours": {"N": {"count": 4, "shortest_Å": 1.98, "mean_Å": 2.11}, "Ta": {"count": 7, "shortest_Å": 2.69, "mean_Å": 2.9}}, "charge_e": 0.51, "volume_Å³": 11.3, "moment_μB": 0.0}, "jump_Å": 2.58, "neighbours_left_behind": 4, "other_atoms_that_moved_over_1_Å": [], "band": [[0.0, 0.0], [0.4, 0.07], [0.7, 0.28], [1.2, 0.59], [1.6, 0.82], [2.1], [2.6, 0.84]], "other_bands'_tops_eV": ["0.97", "0.97", "1.31 (unfinished)", "1.71 (unfinished)", "1.72 (unfinished)", "2.49 (unfinished)"], "moved_with_spin": false, "rise_in_the_cell's_pressure_from_start_to_top_GPa": -0.28}}, {"cell": 3, "solution_energy_eV": {"r²SCAN": 1.38, "PBEsol": 1.15, "RPBE": 1.41}, "barrier_eV": {"r²SCAN": 1.16, "PBEsol": 1.11}, "top_over_the_element_eV": {"r²SCAN": 2.53, "PBEsol": 2.26}, "end_over_start_eV": {"r²SCAN": -0.25, "PBEsol": -0.05, "RPBE": -0.13}, "log10_of_the_hop's_rate_per_s": {"100 °C": {"r²SCAN": -2.8, "PBEsol": -2.1, "RPBE": -1.8, "spread": 1.0}, "400 °C": {"r²SCAN": 4.5, "PBEsol": 4.8, "RPBE": 5.0, "spread": 0.5}}, "in_r²SCAN": {"start's_distance_from_the_void_Å": 1.5, "at_the_start": {"neighbours": {"Al": {"count": 2, "shortest_Å": 2.36, "mean_Å": 2.42}, "N": {"count": 2, "shortest_Å": 2.18, "mean_Å": 2.21}, "Ta": {"count": 4, "shortest_Å": 2.45, "mean_Å": 2.64}}, "charge_e": null, "moment_μB": 0.0}, "host_atoms_displaced_over_1_Å_at_the_start": {}, "rise_in_the_cell's_pressure_on_insertion_GPa": 0.83, "estimated_change_at_a_relaxed_volume_eV": {"solution_energy": -0.01, "barrier": -0.03}, "at_the_top": {"neighbours": {"Al": {"count": 2, "shortest_Å": 2.13, "mean_Å": 2.19}, "Ta": {"count": 4, "shortest_Å": 2.31, "mean_Å": 2.66}}, "charge_e": null, "moment_μB": 0.0, "atoms_near": "Al -0.04 -1.06 1.85; Al -2.13 0.46 0.54; Ta -0.44 1.51 -1.69; Ta 2.39 0.26 0.44; Ta 0.90 -1.30 -1.93; Al -0.51 -3.02 -0.24; Al -2.01 -1.51 -1.83; N 2.83 -0.33 -1.50; N 0.85 0.47 -3.09; N -3.15 -0.53 -0.77; N 2.06 2.11 1.48; N -0.77 0.21 3.28; Ta 1.20 0.95 3.02; N -0.32 3.44 -0.51"}, "moving_most_across_the_top": "the guest", "at_the_end": {"neighbours": {"Al": {"count": 4, "shortest_Å": 2.33, "mean_Å": 2.45}, "N": {"count": 1, "shortest_Å": 2.01, "mean_Å": 2.01}, "Ta": {"count": 4, "shortest_Å": 2.52, "mean_Å": 2.73}}, "charge_e": -1.34, "volume_Å³": 17.2, "moment_μB": 0.0}, "jump_Å": 3.3, "neighbours_left_behind": 5, "other_atoms_that_moved_over_1_Å": ["Al 1.5"], "band": [[0.0, 0.0], [0.9, 0.38], [1.7, 1.27], [2.4, 0.89], [3.1, 0.47], [3.2, 0.04], [3.4, -0.12], [3.2, -0.38], [3.3, -0.24], [3.3, 0.02], [3.3, -0.1]], "band's_warnings": ["neb_end_point"], "other_bands'_tops_eV": ["1.27", "1.27", "1.72 (unfinished)"], "moved_with_spin": false, "rise_in_the_cell's_pressure_from_start_to_top_GPa": 0.69}}], "run_times": ["a search for paths on the learned potential PET-MAD-S 1.6 (113 atoms): 3,916 s on 16 vCPUs (AMD EPYC).", "r²SCAN relaxations and elastic bands in our DFT code, for a guest in a void, 17 runs (113 atoms): 23 to 137 s each on one H200.", "searches for saddles and their ends with the learned potential PET-MAD, and not DFT, 7 runs (113 atoms): 836 to 4,408 s each on 16 vCPUs (AMD EPYC, Intel Xeon).", "searches for lower electronic states, and single points in r²SCAN, PBEsol and RPBE, in our DFT code, 10 runs (112 to 113 atoms): 40 to 129 s each on one H200.", "a search for paths on the learned potential PET-MAD-S 1.6, 4 runs (113 atoms): 1,144 to 2,023 s each on 4 vCPUs (AMD EPYC, Intel Xeon).", "r²SCAN relaxation of an element's crystal in our DFT code (1 atoms): 9 s on 8 vCPUs (AMD EPYC).", "PBEsol relaxation of an element's crystal in our DFT code (1 atoms): 7 s on 8 vCPUs (AMD EPYC).", "RPBE relaxation of an element's crystal in our DFT code (1 atoms): 8 s on 8 vCPUs (AMD EPYC)."]}